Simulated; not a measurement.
{"formula": "RbLiNpSe3", "space_group": "P2_1/m", "property": "refractive index and optical absorption", "method": {"name": "r²SCAN+rVV10 by independent particles, moved to HSE06's gap, without excitons, local fields, phonons or spin–orbit coupling", "program": "dft", "known_error": "We have no test on magnets, and in our tests on 54 other crystals with direct gaps over 1.2 eV, it missed the refractive index measured below the gap by 3% on average."}, "notes": ["In a magnet one shift for all transitions is crude, and those within an ion's own shell, which colour many such crystals, are missing. With Np, spin–orbit coupling could lower the edge by anything from almost nothing to about 1.2 eV, and no value from this spectrum is corrected for that. If p, d or f levels of Np form a band edge, spin–orbit coupling mixes them, which can brighten a weak or forbidden transition, though not one that parity forbids, and can shrink the spread between polarisations. r²SCAN+rVV10 misplaces the f levels of Np, so the transitions from or to them are unreliable.", "Spin–orbit coupling, which is left out, splits a partly filled f shell, and may change the gap and this spectrum markedly.", "The onsets share the error of HSE06's gap. We have no test on such magnets, and in our tests on four magnetic dioxides of actinides HSE06 missed the measured gap by 0.3 eV on average.", "The remaining notes are on the crystal's structure and ground state.", "A partly filled 5f shell has several states in r²SCAN, and a calculation can end in one that is up to 0.1 eV per atom above the lowest, with another gap and another ranking of the magnetic orders.", "The ground state's moments on neptunium are the spins alone, without the orbital moments that spin–orbit coupling brings. The real moments on neptunium, and their order, may be quite different, or they may vanish.", "r²SCAN puts the filled 5f levels of neptunium too high and the empty ones too low, so the real gap may be much wider than r²SCAN's.", "With spin–orbit coupling a gap in r²SCAN+rVV10 is usually too narrow, so it needn't be nearer the real one than the gap without.", "r²SCAN+rVV10 can choose the wrong magnetic order, or give one to a crystal that really has none."], "caution": "The crystal's structure or ground state is in some doubt; see the notes after the results.", "values": {"refractive_index_at_long_wavelengths": 2.26, "electronic_permittivity": 5.13, "refractive_index_at_589_nm": 2.5, "refractive_index_at_589_nm_by_polarisation": {"at 31° from a": 2.26, "at 13° from b": 2.55, "at 50° from c": 2.68}, "birefringence_at_long_wavelengths": 0.232, "birefringence_at_589_nm": 0.422, "abbe_number": null, "onset_of_direct_absorption_at_1_per_μm_eV": 2.21, "onset_above_band_gap_eV": 0.08, "onset_of_direct_absorption_at_10_per_μm_eV": 3.12, "direct_absorption_at_589_nm_per_μm": 0, "efficiency_of_an_ideal_solar_cell_0.5_μm_thick_by_direct_absorption_percent": 17.6}, "structure": {"cell": {"a": 9.097, "b": 4.253, "c": 9.578, "beta": 107.25}, "sites": [["Rb", "2e", 0.2105, 0.25, 0.2572], ["Li", "2e", 0.0788, 0.25, 0.5942], ["Np", "2e", 0.681, 0.25, 0.1541], ["Se", "2e", 0.122, 0.25, 0.8691], ["Se", "2e", 0.5332, 0.25, 0.8444], ["Se", "2e", 0.7926, 0.25, 0.453]], "relaxed_in": "r²SCAN+rVV10", "starting_structure": "a calculated one from the Alexandria database"}, "ground_state": {"method": "r²SCAN+rVV10", "program": "dft", "energy_above_hull_meV_per_atom": 28, "magnetic_order": "antiferromagnetic"}, "notes_on_the_results": {"notes": ["Every transition is moved up by 0.98 eV, which makes the least direct gap 2.13 eV, as in HSE06. That is also its band gap.", "The transition across r²SCAN+rVV10's least direct gap is forbidden or nearly so: its Kane energy 2|p|²/m is under 0.01 eV. The first transition at that point whose mean Kane energy is 1 eV or more lies 2.62 eV higher.", "Some polarisation reaches 1 per μm at 2.19 eV, and at 2.35 eV all of them do, a spread of 0.17 eV. The first polarisation lies at 52° from a and the last at 43° from a, 87° apart.", "Up to 9 eV, the mean ε₂, smoothed by 0.1 eV, has peaks of 5.0 at 5.5 eV and 6.1 at 8.4 eV.", "The mean index rises by 0.1986 from 656 to 486 nm, for an Abbe number of 7.6, which doesn't count, since the crystal absorbs at or near those wavelengths.", "Sunlight (AM1.5G) offers 12.0 mA/cm² above the band gap of 2.13 eV, of which a film 500 nm thick on a mirror, with no reflection at its front, absorbs 10.5. With only the radiative loss of a perfect absorber with that gap, a film's efficiency would be 17.6%.", "The remaining notes are on the crystal's structure and ground state.", "The crystal lies 28 meV per atom above another structure of this formula, one from OQMD in space group Cmcm.", "The ground state's band edges weren't searched for again with spin–orbit coupling, so its gap with that may be too wide."]}, "run_times": {"this_property": ["HSE06 single point with band energies, 3 runs (24 atoms, 12 k-points, spin-polarised): from 11 min to 19 min (both of those: bands at 6 k-points) on 32 vCPUs, summing to 43 min.", "PBEsol+U single point, 2 runs (24 atoms, 8 k-points, spin-polarised): 35 s to 5.0 min each on 4 vCPUs (AMD EPYC).", "PBEsol+U search for the lowest filling of the orbitals (24 atoms, 8 k-points, spin-polarised, light settings): 5.4 min on 16 vCPUs (Intel Xeon).", "r²SCAN+rVV10 single point with independent-particle optics, with its SCF unconverged (24 atoms, 60 k-points, 172 empty bands, spin-polarised): 7.8 min on 16 vCPUs (Intel Xeon).", "r²SCAN+rVV10 single point with independent-particle optics (24 atoms, 60 k-points, 172 empty bands, k·p interpolation between the k-points, spin-polarised): 28 min on 32 vCPUs (AMD EPYC).", "r²SCAN+rVV10 single point with independent-particle optics (24 atoms, 60 k-points, 1 k-point for the optics, 86 empty bands, spin-polarised): 30 min on 16 vCPUs (Intel Xeon).", "Together these used 50 vCPU-hours."]}}